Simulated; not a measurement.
{"formula": "Ca4AsS2Br", "space_group": "I4/mmm", "property": "refractive index and optical absorption", "method": {"name": "r²SCAN+rVV10 by independent particles, moved to HSE06's gap, without excitons, local fields, phonons or spin–orbit coupling", "program": "dft", "known_error": "In our tests on 54 crystals with direct gaps over 1.2 eV, it missed the refractive index measured below the gap by 3% on average, while Abbe numbers were about a quarter too high, and absorption near the edge was often only half the measured."}, "notes": ["The onsets share the error of HSE06's gap. In our tests on 150 semiconductors to which it gave 1 to 4 eV, HSE06 missed the measured gap by 0.3 eV on average, and was up to about 1 eV too narrow in ionic ones.", "Coordinates of k are in the reciprocal axes of the conventional cell.", "The remaining notes are on the crystal's structure and ground state.", "The gap in r²SCAN+rVV10 is typically 20 to 30% too narrow, by our tests."], "caution": "Some of these results are doubtful; see the notes after them.", "values": {"refractive_index_at_long_wavelengths": 2.31, "electronic_permittivity": 5.35, "refractive_index_at_589_nm": 2.55, "refractive_index_at_589_nm_by_polarisation": {"across c": 2.53, "along c": 2.59}, "birefringence_at_long_wavelengths": 0.01, "birefringence_at_589_nm": 0.065, "abbe_number": null, "onset_of_direct_absorption_at_1_per_μm_eV": 2.26, "onset_above_band_gap_eV": 0.11, "onset_of_direct_absorption_at_10_per_μm_eV": 2.87, "direct_absorption_at_589_nm_per_μm": 0, "efficiency_of_an_ideal_solar_cell_0.5_μm_thick_by_direct_absorption_percent": 16.4}, "structure": {"cell": {"a": 5.808, "c": 11.759}, "sites": [["Ca", "4c", 0, 0.5, 0], ["Ca", "4e", 0, 0, 0.2375], ["As", "2a", 0, 0, 0], ["S", "4d", 0, 0.5, 0.25], ["Br", "2b", 0, 0, 0.5]], "relaxed_in": "r²SCAN+rVV10", "starting_structure": "a calculated one from the Alexandria database"}, "ground_state": {"method": "r²SCAN+rVV10", "program": "dft", "energy_above_hull_meV_per_atom": 42, "magnetic_order": "none"}, "notes_on_the_results": {"notes": ["Every transition is moved up by 0.50 eV, which makes the least direct gap 2.21 eV, as in HSE06. The band gap in HSE06 is 2.15 eV, and without phonons nothing is absorbed between the two.", "The transition across r²SCAN+rVV10's least direct gap, at the zone-boundary point k = (0, 0, 1), is weak: its Kane energy 2|p|²/m is 0.90 eV, as a mean over polarisations (0.00 across c and 2.7 along c). Several states lie at each end, and the Kane energy is summed over those at one end. The first transition at that point whose mean Kane energy is 1 eV or more lies 0.48 eV higher.", "Some polarisation reaches 1 per μm at 2.21 eV, and at 2.34 eV all of them do, a spread of 0.13 eV. By axis, it is first reached at 2.34 eV across c and 2.21 eV along c.", "Up to 9 eV, the mean ε₂, smoothed by 0.1 eV, has peaks of 6.2 at 6.1 eV, 6.6 at 6.8 eV and 6.3 at 7.8 eV.", "The mean index rises by 0.2181 from 656 to 486 nm, for an Abbe number of 7.1, which doesn't count, since the crystal absorbs at or near those wavelengths.", "Sunlight (AM1.5G) offers 11.6 mA/cm² above the band gap of 2.15 eV, of which a film 500 nm thick on a mirror, with no reflection at its front, absorbs 9.6 by direct transitions. With only the radiative loss of a perfect absorber with that gap, a film's efficiency would be 16.4%.", "Spin–orbit coupling, which is left out, narrows the band gap by 0.07 eV, and may move the onsets by as much."]}, "run_times": {"this_property": ["HSE06 single point with band energies (8 atoms, 75 k-points, bands at 3 k-points): 12 s on 16 vCPUs (Intel Xeon).", "r²SCAN+rVV10 single point with independent-particle optics (8 atoms, 75 k-points, 94 bands, k·p interpolation between the k-points): 39 s on 4 vCPUs (Intel Xeon).", "r²SCAN+rVV10 single point with independent-particle optics (8 atoms, 75 k-points, 1 k-point for the optics, 35 empty bands): 18 s on 4 vCPUs (Intel Xeon).", "Together these used 7.0 vCPU-minutes."]}}